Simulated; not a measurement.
{"formula": "SrS", "space_group": "Fm-3m", "property": "the optical frequencies, with the atoms that move in each", "method": {"name": "lattice dynamics at Γ, starting from the crystal as relaxed in MS2", "program": "VASP 6.6.1", "run_in": "MS2", "as_run": ["VASP calculated the vibrations at Γ from displacements in MS2, for the relaxed crystal."], "in_general": "The harmonic frequencies at the zone centre of the primitive cell are calculated in the ground state's own method and magnetic order, for a metal or an insulator. They leave out the longitudinal shift, anharmonicity and the rest of the zone, so they can't show that a crystal is stable. Against 15 or more crystals' measurements, r²SCAN's and HSE06's highest frequency was typically 2 or 3% off, more if soft. Our DFT code gives the force constants, or VASP the forces on displaced atoms, from which our own scripts take them. The scripts impose the crystal's symmetry and the acoustic sum rule, and find the modes."}, "notes": ["VASP calculated the vibrations at Γ from displacements in MS2, for the relaxed crystal."], "structure": {"cell": {"a": 6.024}, "sites": [["Sr", "4a", 0, 0, 0], ["S", "4b", 0.5, 0.5, 0.5]], "relaxed_in": "MS2", "starting_structure": "a measured one from the Crystallography Open Database"}, "values": {"lowest_optical_vibration_at_Γ_in_cm⁻¹": 190, "highest_vibration_at_Γ_without_the_longitudinal_shift_in_cm⁻¹": 190}, "notes_on_the_results": {"notes": ["Optical vibrations at Γ in cm⁻¹: 190 (×3). Its kinetic energy is 73% S and 27% Sr. In a polar crystal these are the transverse frequencies.", "Each element's frequency in cm⁻¹, if one of its atoms moved in every primitive cell, all in step, with the other atoms held, as a root mean square over sites and directions: Sr 99 and S 163. The root mean square of all the frequencies at Γ, with the three acoustic ones as zero, is 135 cm⁻¹."]}, "run_times": {"this_calculation": ["VASP, MS2 forces in one displaced cell for Γ phonons, 2 runs (2 atoms, 6×6×6 k-mesh): 24 to 25 s each on 16 vCPUs."]}}